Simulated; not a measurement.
{"step": "CH3CCHC(CH2)O* + O* → CH2CCHC(CH2)O* + OH*", "face": "Mo(110)", "about": "Part of a network of reactions for the thermal atomic layer deposition of Mo on itself. The slab was cut from the crystal at rev-vdW-DF2's lattice (a = 3.149 Å), and is 6.7 Å thick, with its lowest 50% of atoms held. In rev-vdW-DF2's tests of this slab with Cl, CO and an adatom, a finer k-mesh than the energies' moved an energy of adsorption by up to 0.03 eV (1.5%), a wider cell (where the site was the same) by 0.02 eV (0.8%), and more held layers by 0.02 eV (0.9%), where the percentages are of those energies' mean size. ", "method": "Plane-wave PAW DFT in our DFT code. rev-vdW-DF2 made the structures and vibrations, from starts that learned potentials proposed, and r²SCAN+rVV10, optB88-vdW and RPBE are single points on those structures. optB88-vdW is close kin to rev-vdW-DF2, so their agreement shows little, and RPBE has no dispersion, so it binds large fragments too weakly. A star marks what is adsorbed. Each fragment is alone in its cell on a clean face, where a film that grows is crowded and rough. Energies are electronic, with no zero-point energy unless they say so. The slab is Mo64, with its lowest 32 atoms held, in a cell of 1.12 nm² by 22.5 Å, with a dipole correction. Its k-mesh is 2×2 shifted for structures and 3×3 for energies, which are extrapolated from a Gaussian smearing of 0.2 eV. Each energy had a search for lower electronic states. rev-vdW-DF2's also tested for a magnet, and the other methods have spin only where it found one. Wavenumbers are with the slab held still, so by the reduced mass the stretch of a bond to one of its atoms is too low, by up to about half where that atom is much the lighter. Reactants and products are each at their lowest found, and apart, from runs that aren't among those timed here. Atoms count as bonded within 1.22 times the sum of their covalent radii plus 0.1 Å, and hollows of different stacking aren't told apart.", "search": "The learned potential PET-MAD began 18 scans and 40 guesses with the bonds half made, and refined the lowest, which it also tried at 24 other places. Another learned potential climbed from 32 copies of the lowest tops. DFT tried 4 of the lowest paths, and a lower one may exist. Moves between sites and conformers are taken to be faster than the step. One calculator jumped between all these structures, which is the likely cause of any warning on its trajectory's energy.", "known_errors": ["Against 15 barriers of small molecules on Ru, Rh, Ir and NiAl, derived from measurements (three are those of functionals that match molecular beams, one of them RPBE), the mean absolute error was 0.41 eV (46% of the mean size) in rev-vdW-DF2, 0.50 (55%) in r²SCAN+rVV10, 0.35 (39%) in optB88-vdW and 0.16 (18%) in RPBE. On average rev-vdW-DF2 put the 7 from the gas 0.56 eV (77%) too low, the 5 splittings on the surface 0.29 eV (31%) too low and the 3 recombinations 0.28 eV (22%) too high. In rev-vdW-DF2, 29 differences between them of over 0.2 eV (0.87 on average) were 58% off, and 86% had the right sign. So rev-vdW-DF2 missed our pass mark (0.2 eV and 25%, with differences under 50% off and 85% right in sign). RPBE met it. Trends between faces are barely tested. No measured case had a halogen, a precursor or a large ligand, or was on Mo or a silicide.", "A random 162 steps were searched again on PET-MAD alone, about three times as hard and from another seed. In rev-vdW-DF2 its top was over 0.1 eV lower (about 14% of a typical barrier) in 24, and that much higher in 11. Only 10 of the lower ones were converged saddles that lead to the products, and those were at most 0.5 eV lower.", "As a test of the program alone, VASP made r²SCAN+rVV10 single points on the same structures for 1099 steps of smaller fragments without spin. Its barriers differed from our DFT code's by a mean 0.004 eV (0.6% of their mean size), and by at most 0.03."], "outcome": "The top is a saddle that was converged on DFT's forces, with a negative curvature along its mode. DFT relaxations from its two sides gave the structures before and after it. Those could stop at 0.05 eV/Å, so either may be a shelf and no true minimum.", "top_above_the_reactants_eV": {"rev-vdW-DF2": 1.49, "r²SCAN+rVV10": 1.57, "optB88-vdW": 1.56, "RPBE": 1.57, "range": "0.08 eV, 5% of their mean size (0.08 eV without RPBE)"}, "reaction_energy_eV": {"rev-vdW-DF2": 0.94, "r²SCAN+rVV10": 0.96, "optB88-vdW": 0.94, "RPBE": 1.01, "range": "0.07 eV, 7% of their mean size (0.02 eV without RPBE)", "signs": "agree"}, "rates": {"about": "By transition-state theory, at kT/h over the highest in free energy of the top and the two sides, with no tunnelling, diffusion or count of equivalent paths. Where two fragments meet, a constant is per site, and is to be multiplied by both coverages. The adsorbate's atoms vibrate harmonically on a rigid slab, with imaginary modes and those under 50 cm⁻¹ raised to that, which understates the entropy of what is loosely bound.", "°C": [200, 300, 400], "forward": {"rev-vdW-DF2_zero_point_change_to_the_top_eV": -0.13, "rev-vdW-DF2_prefactor_over_the_top_at_300_°C_per_s": "4.5e+12", "log10_rate_constant_per_s": {"rev-vdW-DF2": [-1.9, 0.7, 2.5], "r²SCAN+rVV10": [-2.7, 0.0, 1.9], "optB88-vdW": [-2.6, 0.1, 2.0], "RPBE": [-2.7, 0.0, 1.9], "range": [0.8, 0.7, 0.6], "range_without_RPBE": [0.8, 0.7, 0.6]}}, "backward": {"rev-vdW-DF2_zero_point_change_to_the_top_eV": -0.11, "rev-vdW-DF2_prefactor_over_the_top_at_300_°C_per_s": "3.8e+12", "log10_rate_constant_per_s": {"rev-vdW-DF2": [7.9, 8.7, 9.3], "r²SCAN+rVV10": [7.2, 8.2, 8.8], "optB88-vdW": [7.2, 8.1, 8.8], "RPBE": [7.8, 8.6, 9.2], "range": [0.7, 0.6, 0.5], "range_without_RPBE": [0.7, 0.6, 0.5]}}}, "in_rev-vdW-DF2": {"apart": {"CH3CCHC(CH2)O*": "C to 2 Mo (×2); C to 1 Mo (×2); O to 2 Mo; C to 3 Mo", "O*": "O to 3 Mo", "CH2CCHC(CH2)O*": "C to 2 Mo; C to 3 Mo; C to 1 Mo (×3); O to 2 Mo", "OH*": "O to 3 Mo"}, "along_the_path": {"before": {"eV_against_the_top_on_the_structures_mesh": -1.34, "parting_C9–H10_Å": 1.11, "forming_H10–O13_Å": 2.58, "bonded": "C to 2 Mo (×2); C to 1 Mo; O to 2 Mo; C to 3 Mo; O to 3 Mo"}, "top": {"eV_against_the_top_on_the_structures_mesh": 0.0, "parting_C9–H10_Å": 1.5, "forming_H10–O13_Å": 1.17, "bonded": "C to 2 Mo (×2); C to 1 Mo (×2); O to 2 Mo (×2); C to 3 Mo; H to 1 Mo"}, "after": {"eV_against_the_top_on_the_structures_mesh": -0.23, "parting_C9–H10_Å": 2.28, "forming_H10–O13_Å": 0.98, "bonded": "C to 2 Mo (×2); C to 1 Mo (×2); O to 2 Mo (×2); C to 3 Mo"}}, "at_the_top": {"bonds_to_the_slab_Å": {"C1–Mo(s)": [2.35, 2.58], "C4–Mo(s)": [2.22], "O5–Mo(s)": [2.14, 2.19], "C6–Mo(s)": [2.42, 2.46], "C8–Mo(s)": [2.19, 2.21, 2.36], "C9–Mo(s)": [2.36], "H10–Mo(s)": [2.17], "O13–Mo(s)": [2.05, 2.06]}, "own_bonds_Å": {"C1–C4": 1.44, "C4–O5": 1.37, "C4–C6": 1.46, "C6–C8": 1.49, "C8–C9": 1.48, "H10–O13": 1.17}, "bader_charge_e": -2.59, "bader_charges_e": {"C1": -0.29, "C4": 0.41, "O5": -1.1, "C6": -0.22, "C8": -0.57, "C9": -0.3, "O13": -1.12}, "work_function_eV": {"clean": 4.84, "with_it": 4.33}, "d_band_centre_of_the_bonded_atoms_when_clean_eV": -0.21, "largest_move_of_a_slab_atom_Å": 0.23, "wavenumbers_cm-1": "1123i 124 160 201 241 293 305 331 345 356 387 412 439 507 561 578 614 647 656 778 850 877 906 943 959 1022 1112 1163 1199 1221 1295 1362 1380 1409 2842 2896 2944 3015 3062", "structure_Å": "C1 0.00 0.00 2.11; H2 0.79 0.48 2.70; H3 -0.07 -1.09 2.30; C4 -1.27 0.67 2.03; O5 -2.38 -0.05 1.69; C6 -1.41 2.12 1.99; H7 -0.82 2.68 2.72; C8 -2.76 2.61 1.59; C9 -3.68 3.39 2.45; H10 -3.85 4.80 1.97; H11 -3.14 3.95 3.24; H12 -4.53 2.85 2.87; O13 -3.67 5.84 1.48; Mo(s) 0.57 -1.42 0.04; Mo(s) -0.29 1.14 0.08; Mo(s) -2.22 -1.47 0.03; Mo(s) -3.32 1.07 0.13; Mo(s) -1.30 3.64 0.05; Mo(s) -4.04 3.67 0.13; Mo(s) -5.05 6.37 0.04; Mo(s) -2.21 6.24 0.09"}}, "run_times": ["a search for a fragment's poses with the learned potential PET-MAD (76 atoms): 403 s on 16 vCPUs (AMD EPYC).", "a search for a step's saddles with the learned potential PET-MAD (77 atoms): 1,568 s on 16 vCPUs (Intel Xeon).", "rev-vdW-DF2 search for a saddle and its ends in our DFT code, with the learned potential PET-MAD choosing the steps, 2 runs (77 atoms): 525 to 1,136 s each on 16 vCPUs (AMD EPYC, Intel Xeon).", "rev-vdW-DF2 relaxation of a slab in our DFT code (64 atoms): 29 s on 16 vCPUs (AMD EPYC).", "rev-vdW-DF2 single point on a slab in our DFT code, with a search for lower electronic states, 3 runs (64 to 77 atoms): 19 to 260 s each on 16 vCPUs (AMD EPYC).", "r²SCAN+rVV10 single point on a slab in our DFT code, with a search for lower electronic states, 2 runs (64 to 77 atoms): 123 to 150 s each on 16 vCPUs (AMD EPYC).", "optB88-vdW single point on a slab in our DFT code, with a search for lower electronic states, 2 runs (64 to 77 atoms): 37 to 164 s each on 16 vCPUs (AMD EPYC, Intel Xeon).", "RPBE single point on a slab in our DFT code, with a search for lower electronic states, 2 runs (64 to 77 atoms): 32 to 105 s each on 16 vCPUs (AMD EPYC).", "searches for saddles and their ends with a learned potential, and not DFT (77 atoms): 6 s on one shared H100.", "rev-vdW-DF2 force constants of an adsorbate by finite differences in our DFT code, 3 runs (77 atoms): 326 to 3,214 s each on 16 vCPUs (AMD EPYC, Intel Xeon)."]}